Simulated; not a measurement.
{"material": "Cmcm ZrSi(001) on P6₃/mmc Zr₃Al₃C₅(0001)", "family": "joints between two conductors", "design": {"substrate": "Zr3Al3C5", "film": "ZrSi", "fit": 1}, "method": "One abrupt interface between two stoichiometric slabs in vacuum, at 0 K, with the film strained to the substrate. Indices are on the axes of each space group's standard setting. Each crystal was relaxed beforehand in r²SCAN+rVV10 in VASP. The learned potential PET-MAD ranked its faces and endings, and with D3 chose the arrangement, and but for magnetic metals and some other magnets set the film's thinning and inner displacements and each slab's far face, which DFT holds as they are. r²SCAN+rVV10 in our DFT code (PAW, 480 eV, dipole correction) relaxed up to 6 Å on each side of the interface, and the same atoms of each slab alone, for up to three pairs of endings. The values are those of the pair with the highest work of separation less the cost of its two cuts, which is the potential's less what the bare slabs gain in DFT.", "check_against_measurements": {"summary": "The works were compared with published values for 30 pairs. The 6 pairs of solid elements, whose values rest on estimated surface energies, were 0.27 J/m² off (root mean square), but the 24 of a metal on a carbide, nitride or boride, mostly measured as liquid drops and then raised by 28% (the median by which the solid metals' calculated surface energies exceed their liquids' measured surface tensions), were 1.3 J/m² too high on average, and their differences hardly beat predicting none (1.15 against 1.26 J/m²). The work functions of 41 faces, nearly all of elements, were 0.31 eV off, and 0.11 eV too low on average. Works between other compounds, and the distance, are unchecked. About a fifth of the library was added after this comparison: most of its magnets, ordered alloys and semimetals, every crystal of over 24 atoms, and those with Pr, Nd or a noble gas.", "properties": {"work of separation": {"bar": "missed, with an error in a change of 1.18 J/m², against a bar of 0.45 and 1.44 for predicting no change", "least_change_taken_as_resolved": "1.45 J/m²"}, "contact potential": {"bar": "missed, with an error in a change of 0.41 eV, against a bar of 0.30 and 0.82 for predicting no change", "least_change_taken_as_resolved": "0.45 eV"}}}, "warnings": ["Nothing tests whether the two crystals would react, or whether this interface could be grown. Other faces, endings or oxygen contents can give very different values."], "caution": "Some of these results are doubtful; see the notes after them.", "substrate": {"formula": "Zr3Al3C5", "space_group": "P6_3/mmc", "lattice_lengths_A": [3.344, 3.344, 27.586], "face": "(0001)", "cells_in_the_ending": 1, "outer_planes_before_relaxing": "Al, C at 0.7 Å, Zr at 2.3 Å", "bare_work_function_eV": 2.79}, "film": {"formula": "ZrSi", "space_group": "Cmcm", "lattice_lengths_A": [3.763, 9.933, 3.751], "face": "(001)", "cells_in_the_ending": 1, "outer_planes_before_relaxing": "ZrSi, ZrSi at 1.9 Å", "note": "The lattice lengths are the unstrained crystal's, and the bare levels the strained film's.", "bare_work_function_eV": 3.68}, "fit": "6 cells of ZrSi(001) on 12 of Zr₃Al₃C₅(0001), with [010] along [1-210], in 116.2 Å² and 216 atoms; the film is strained by +2.6% and +1.0% in the plane and −1.2% along its normal", "values": {"work_of_separation_J_per_m2": 2.21, "shortest_distance_across_A": 2.44, "contact_potential_eV": 0.89}, "standard_errors": {}, "definitions": {"work_of_separation_J_per_m2": "The energy to part the interface into two relaxed slabs, with the film still strained.", "shortest_distance_across_A": "The shortest distance between an atom of the substrate and one of the film.", "contact_potential_eV": "The film's work function less the substrate's, on the bare faces that join."}, "search": ["the learned potential PET-MAD, with D3's dispersion, relaxed 32 placings of 2 pairs of endings, and has a work of separation of 2.41 J/m² for this one", "Zr₃Al₃C₅ ends, before relaxing and in one cell of its face, in Al, C at 0.7 Å, Zr at 2.3 Å", "ZrSi ends, before relaxing and in one cell of its face, in ZrSi, ZrSi at 1.9 Å"], "other_endings": ["in the same DFT with Zr₃Al₃C₅ ending in AlC, Al at 2.0 Å, C at 2.7 Å, which ranks 0.49 J/m² behind: contact potential −0.78 eV and work of separation 1.74 J/m² (its joined cell's furthest atom, of Al, moved 0.49 Å)"], "bonding": "shortest distance across 2.44 Å (Si–Al, the film's atom first); contacts within 1.17 times their covalent radii and 0.7 Å of both atoms' shortest: Si–Al 3.4 per nm² at 2.44–2.67 Å, Zr–Al 9.5 per nm² at 2.74–3.17 Å, Zr–C 0.9 per nm² at 2.83 Å", "structure": {"cell_A": [[-5.016, -8.689, 0.0], [10.033, -5.792, 0.0], [0.0, 0.0, 40.32]], "symbols": "Al C Al C Zr C Zr C Zr C Al Al C Al C Zr C Zr C Zr C Al Al C Al C Zr C Zr C Zr C Al Al C Al C Zr C Zr C Zr C Al Al C Al C Zr C Zr C Zr C Al Al C Al C Zr C Zr C Zr C Al Al C Al C Zr C Zr C Zr C Al Al C Al C Zr C Zr C Zr C Al Al C Al C Zr C Zr C Zr C Al Al C Al C Zr C Zr C Zr C Al Al C Al C Zr C Zr C Zr C Al Al C Al C Zr C Zr C Zr C Al Zr Si Zr Si Zr Si Zr Si Zr Si Zr Si Zr Si Zr Si Zr Si Zr Si Zr Si Zr Si Zr Si Zr Si Zr Si Zr Si Zr Si Zr Si Zr Si Zr Si Zr Si Zr Si Zr Si Zr Si Zr Si Zr Si Zr Si Zr Si Zr Si Zr Si Zr Si Zr Si Zr Si Zr Si Zr Si Zr Si Zr Si Zr Si Zr Si Zr Si Zr Si Zr Si", "substrate_atoms": 132, "positions_from_the_learned_potential_A": [[-1.68, -8.69, 7.39], [-0.0, -7.73, 7.59], [0.0, -7.72, 9.56], [-1.67, -8.69, 10.44], [-1.67, -6.76, 11.86], [0.0, -7.72, 13.12], [-1.67, -8.69, 14.52], [-1.67, -6.76, 15.92], [-0.02, -7.73, 17.21], [-1.65, -8.69, 18.62], [-1.83, -6.78, 19.47], [6.69, -11.59, 7.39], [-1.68, -4.83, 7.59], [-1.67, -4.83, 9.56], [-3.34, -5.79, 10.44], [6.69, -9.65, 11.86], [-1.67, -4.83, 13.12], [-3.34, -5.79, 14.52], [6.7, -9.65, 15.9], [-1.67, -4.81, 17.19], [6.59, -11.5, 18.84], [6.73, -9.49, 19.39], [3.34, -11.59, 7.39], [5.01, -10.62, 7.59], [5.02, -10.62, 9.56], [3.35, -11.58, 10.44], [3.34, -9.65, 11.86], [5.02, -10.62, 13.12], [3.34, -11.59, 14.51], [3.34, -9.66, 15.89], [5.02, -10.64, 17.17], [3.35, -11.61, 18.55], [3.45, -9.77, 19.38], [1.67, -8.69, 7.39], [3.34, -7.73, 7.59], [3.35, -7.72, 9.56], [1.67, -8.69, 10.44], [1.67, -6.76, 11.86], [3.34, -7.72, 13.12], [1.67, -8.69, 14.52], [1.66, -6.76, 15.89], [3.34, -7.71, 17.18], [1.75, -8.73, 18.79], [1.74, -6.76, 19.54], [-0.0, -5.79, 7.39], [1.67, -4.83, 7.59], [1.67, -4.83, 9.56], [0.0, -5.79, 10.44], [0.0, -3.86, 11.86], [1.67, -4.83, 13.12], [-0.0, -5.79, 14.53], [-0.01, -3.88, 15.89], [1.67, -4.83, 17.17], [-0.04, -5.83, 18.89], [0.01, -3.82, 19.46], [8.36, -8.69, 7.39], [-0.0, -1.93, 7.59], [0.0, -1.93, 9.56], [-1.67, -2.9, 10.44], [8.36, -6.76, 11.86], [0.0, -1.93, 13.12], [-1.67, -2.9, 14.51], [8.35, -6.75, 15.89], [0.0, -1.94, 17.17], [-1.62, -2.9, 18.57], [8.38, -6.83, 19.47], [5.01, -8.69, 7.39], [6.69, -7.73, 7.59], [6.69, -7.72, 9.56], [5.02, -8.69, 10.44], [5.02, -6.76, 11.86], [6.69, -7.72, 13.12], [5.02, -8.69, 14.52], [5.02, -6.75, 15.9], [6.7, -7.72, 17.15], [5.02, -8.64, 18.65], [4.99, -6.75, 19.45], [3.34, -5.79, 7.39], [5.01, -4.83, 7.59], [5.02, -4.83, 9.56], [3.35, -5.79, 10.44], [3.34, -3.86, 11.86], [5.02, -4.83, 13.12], [3.35, -5.79, 14.52], [3.35, -3.87, 15.89], [4.99, -4.83, 17.19], [3.33, -5.81, 18.58], [3.22, -3.94, 19.39], [1.67, -2.9, 7.39], [3.34, -1.93, 7.59], [-1.67, -10.62, 9.56], [1.67, -2.9, 10.44], [1.67, -0.97, 11.86], [-1.67, -10.62, 13.12], [1.67, -2.9, 14.51], [-3.34, -9.64, 15.88], [3.33, -1.94, 17.17], [1.65, -2.89, 18.55], [-3.24, -9.65, 19.43], [10.03, -5.79, 7.39], [-3.35, -7.73, 7.59], [-3.34, -7.72, 9.56], [-5.02, -8.69, 10.44], [5.02, -12.55, 11.86], [-3.34, -7.72, 13.12], [5.02, -14.48, 14.52], [5.02, -12.56, 15.9], [-3.35, -7.75, 17.17], [-4.99, -8.7, 18.78], [4.97, -12.56, 19.53], [6.69, -5.79, 7.39], [8.36, -4.83, 7.59], [3.35, -13.51, 9.56], [6.69, -5.79, 10.44], [6.69, -3.86, 11.86], [3.34, -13.52, 13.12], [6.69, -5.79, 14.52], [6.69, -3.87, 15.91], [3.35, -13.5, 17.2], [6.7, -5.75, 18.91], [1.67, -12.44, 19.48], [5.01, -2.9, 7.39], [1.67, -10.62, 7.59], [1.67, -10.62, 9.56], [0.0, -11.58, 10.44], [0.0, -9.65, 11.86], [1.67, -10.62, 13.12], [0.0, -11.58, 14.52], [0.01, -9.64, 15.9], [1.69, -10.62, 17.17], [4.96, -2.9, 18.78], [0.0, -9.64, 19.46], [2.93, -8.65, 32.72], [4.41, -6.08, 32.93], [5.66, -7.77, 31.04], [4.27, -10.19, 30.99], [2.94, -8.64, 29.15], [4.31, -6.24, 29.16], [5.66, -7.78, 27.32], [4.27, -10.19, 27.32], [2.95, -8.66, 25.49], [4.33, -6.25, 25.48], [5.64, -7.81, 23.6], [4.25, -10.19, 23.54], [2.78, -8.6, 21.85], [4.23, -6.09, 21.76], [7.11, -5.27, 32.72], [3.57, -11.39, 32.93], [4.83, -13.08, 31.04], [8.45, -6.81, 30.99], [7.12, -5.26, 29.15], [3.48, -11.55, 29.16], [4.82, -13.09, 27.32], [8.45, -6.81, 27.32], [7.13, -5.27, 25.48], [3.51, -11.56, 25.45], [4.82, -13.1, 23.51], [8.41, -6.82, 23.61], [7.0, -5.45, 21.75], [3.39, -11.45, 21.56], [6.27, -10.58, 32.72], [7.75, -8.01, 32.93], [-1.03, -3.91, 31.04], [-2.42, -6.32, 30.99], [6.28, -10.57, 29.15], [7.66, -8.17, 29.16], [-1.03, -3.92, 27.32], [-2.42, -6.33, 27.32], [6.27, -10.58, 25.46], [7.65, -8.18, 25.46], [-1.02, -3.92, 23.58], [-2.38, -6.35, 23.62], [6.26, -10.81, 21.78], [7.62, -8.27, 21.66], [0.42, -1.41, 32.72], [-3.12, -7.53, 32.93], [-1.86, -9.22, 31.04], [1.76, -2.94, 30.99], [0.43, -1.4, 29.15], [-3.21, -7.69, 29.16], [-1.87, -9.23, 27.32], [1.76, -2.95, 27.32], [0.4, -1.38, 25.48], [-3.24, -7.66, 25.47], [-1.89, -9.21, 23.72], [1.76, -2.9, 23.64], [0.34, -1.4, 21.85], [-3.02, -7.77, 21.71], [-0.42, -6.72, 32.72], [1.06, -4.15, 32.93], [2.32, -5.84, 31.04], [0.93, -8.25, 30.99], [-0.41, -6.71, 29.15], [0.97, -4.31, 29.16], [2.31, -5.85, 27.32], [0.93, -8.26, 27.32], [-0.42, -6.69, 25.51], [0.96, -4.29, 25.48], [2.31, -5.83, 23.67], [0.93, -8.21, 23.72], [-0.3, -6.67, 21.88], [1.21, -4.2, 21.73], [3.76, -3.34, 32.72], [0.23, -9.46, 32.93], [1.48, -11.15, 31.04], [5.11, -4.88, 30.99], [3.77, -3.33, 29.15], [0.13, -9.62, 29.16], [1.47, -11.16, 27.32], [5.11, -4.88, 27.32], [3.78, -3.35, 25.49], [0.14, -9.63, 25.5], [1.5, -11.17, 23.64], [5.15, -4.91, 23.65], [3.88, -3.25, 21.99], [0.1, -9.49, 21.92]], "relaxed_positions_A": [[-1.68, -8.69, 7.39], [-0.0, -7.73, 7.59], [0.0, -7.72, 9.56], [-1.67, -8.69, 10.44], [-1.67, -6.76, 11.86], [0.0, -7.72, 13.12], [-1.67, -8.69, 14.5], [-1.68, -6.77, 15.92], [-0.02, -7.74, 17.18], [-1.67, -8.7, 18.61], [-1.81, -6.82, 19.46], [6.69, -11.59, 7.39], [-1.68, -4.83, 7.59], [-1.67, -4.83, 9.56], [-3.34, -5.79, 10.44], [6.69, -9.65, 11.86], [-1.67, -4.83, 13.12], [-3.34, -5.8, 14.52], [6.7, -9.66, 15.9], [-1.68, -4.83, 17.17], [6.6, -11.51, 18.86], [6.74, -9.51, 19.38], [3.34, -11.59, 7.39], [5.01, -10.62, 7.59], [5.02, -10.62, 9.56], [3.35, -11.58, 10.44], [3.34, -9.65, 11.86], [5.02, -10.62, 13.12], [3.34, -11.59, 14.5], [3.34, -9.67, 15.89], [5.01, -10.64, 17.16], [3.34, -11.62, 18.57], [3.42, -9.77, 19.37], [1.67, -8.69, 7.39], [3.34, -7.73, 7.59], [3.35, -7.72, 9.56], [1.67, -8.69, 10.44], [1.67, -6.76, 11.86], [3.34, -7.72, 13.12], [1.67, -8.69, 14.51], [1.66, -6.77, 15.89], [3.34, -7.72, 17.15], [1.73, -8.73, 18.75], [1.72, -6.79, 19.53], [-0.0, -5.79, 7.39], [1.67, -4.83, 7.59], [1.67, -4.83, 9.56], [0.0, -5.79, 10.44], [0.0, -3.86, 11.86], [1.67, -4.83, 13.12], [-0.01, -5.8, 14.52], [-0.02, -3.88, 15.89], [1.68, -4.84, 17.15], [-0.06, -5.87, 18.91], [0.02, -3.87, 19.47], [8.36, -8.69, 7.39], [-0.0, -1.93, 7.59], [0.0, -1.93, 9.56], [-1.67, -2.9, 10.44], [8.36, -6.76, 11.86], [0.0, -1.93, 13.12], [-1.67, -2.9, 14.5], [8.35, -6.76, 15.9], [0.01, -1.96, 17.16], [-1.62, -2.91, 18.6], [8.38, -6.84, 19.46], [5.01, -8.69, 7.39], [6.69, -7.73, 7.59], [6.69, -7.72, 9.56], [5.02, -8.69, 10.44], [5.02, -6.76, 11.86], [6.69, -7.72, 13.12], [5.01, -8.69, 14.51], [5.02, -6.76, 15.9], [6.7, -7.74, 17.14], [5.02, -8.67, 18.7], [4.96, -6.76, 19.47], [3.34, -5.79, 7.39], [5.01, -4.83, 7.59], [5.02, -4.83, 9.56], [3.35, -5.79, 10.44], [3.34, -3.86, 11.86], [5.02, -4.83, 13.12], [3.34, -5.8, 14.5], [3.34, -3.89, 15.88], [4.99, -4.83, 17.18], [3.31, -5.82, 18.59], [3.22, -3.96, 19.4], [1.67, -2.9, 7.39], [3.34, -1.93, 7.59], [-1.67, -10.62, 9.56], [1.67, -2.9, 10.44], [1.67, -0.97, 11.86], [-1.67, -10.62, 13.12], [1.67, -2.9, 14.5], [-3.35, -9.65, 15.88], [3.33, -1.95, 17.14], [1.65, -2.93, 18.54], [-3.22, -9.71, 19.44], [10.03, -5.79, 7.39], [-3.35, -7.73, 7.59], [-3.34, -7.72, 9.56], [-5.02, -8.69, 10.44], [5.02, -12.55, 11.86], [-3.34, -7.72, 13.12], [5.01, -14.48, 14.51], [5.01, -12.57, 15.91], [-3.35, -7.76, 17.17], [-4.99, -8.73, 18.85], [4.96, -12.57, 19.55], [6.69, -5.79, 7.39], [8.36, -4.83, 7.59], [3.35, -13.51, 9.56], [6.69, -5.79, 10.44], [6.69, -3.86, 11.86], [3.34, -13.52, 13.12], [6.68, -5.79, 14.52], [6.69, -3.87, 15.9], [3.33, -13.5, 17.18], [6.7, -5.76, 18.94], [1.65, -12.44, 19.47], [5.01, -2.9, 7.39], [1.67, -10.62, 7.59], [1.67, -10.62, 9.56], [0.0, -11.58, 10.44], [0.0, -9.65, 11.86], [1.67, -10.62, 13.12], [-0.0, -11.59, 14.51], [-0.0, -9.65, 15.89], [1.69, -10.63, 17.15], [4.94, -2.92, 18.77], [-0.02, -9.65, 19.44], [2.95, -8.57, 32.74], [4.43, -6.0, 32.95], [5.69, -7.69, 31.06], [4.3, -10.11, 31.01], [2.96, -8.56, 29.17], [4.34, -6.16, 29.18], [5.68, -7.7, 27.34], [4.3, -10.11, 27.34], [2.96, -8.59, 25.49], [4.34, -6.17, 25.48], [5.67, -7.71, 23.61], [4.28, -10.09, 23.53], [2.81, -8.51, 21.82], [4.25, -6.01, 21.75], [7.13, -5.19, 32.74], [3.6, -11.31, 32.95], [4.85, -13.0, 31.06], [8.48, -6.73, 31.01], [7.14, -5.18, 29.17], [3.5, -11.47, 29.18], [4.85, -13.01, 27.34], [8.48, -6.73, 27.34], [7.14, -5.21, 25.49], [3.52, -11.48, 25.45], [4.86, -13.01, 23.53], [8.45, -6.74, 23.6], [7.02, -5.4, 21.73], [3.43, -11.43, 21.58], [6.3, -10.5, 32.74], [7.78, -7.93, 32.95], [-1.0, -3.83, 31.06], [-2.39, -6.24, 31.01], [6.31, -10.49, 29.17], [7.68, -8.09, 29.18], [-1.01, -3.84, 27.34], [-2.39, -6.25, 27.34], [6.29, -10.52, 25.47], [7.67, -8.11, 25.47], [-0.99, -3.83, 23.59], [-2.33, -6.26, 23.6], [6.26, -10.73, 21.79], [7.64, -8.22, 21.69], [0.44, -1.33, 32.74], [-3.09, -7.45, 32.95], [-1.84, -9.14, 31.06], [1.79, -2.86, 31.01], [0.45, -1.32, 29.17], [-3.18, -7.61, 29.18], [-1.84, -9.15, 27.34], [1.79, -2.87, 27.34], [0.42, -1.32, 25.49], [-3.2, -7.59, 25.48], [-1.84, -9.14, 23.7], [1.79, -2.8, 23.6], [0.36, -1.28, 21.83], [-2.97, -7.67, 21.72], [-0.39, -6.64, 32.74], [1.09, -4.07, 32.95], [2.35, -5.76, 31.06], [0.95, -8.17, 31.01], [-0.38, -6.63, 29.17], [1.0, -4.23, 29.18], [2.34, -5.77, 27.34], [0.95, -8.18, 27.34], [-0.4, -6.63, 25.51], [1.0, -4.21, 25.48], [2.33, -5.74, 23.64], [0.96, -8.12, 23.7], [-0.25, -6.55, 21.84], [1.24, -4.08, 21.69], [3.79, -3.26, 32.74], [0.25, -9.38, 32.95], [1.51, -11.07, 31.06], [5.13, -4.8, 31.01], [3.8, -3.25, 29.17], [0.16, -9.54, 29.18], [1.5, -11.08, 27.34], [5.14, -4.8, 27.34], [3.79, -3.27, 25.5], [0.17, -9.56, 25.5], [1.52, -11.08, 23.61], [5.18, -4.81, 23.64], [3.92, -3.17, 21.93], [0.14, -9.38, 21.86]], "largest_force_eV_per_A": 0.032}, "notes_on_the_results": {"warnings": ["Zr₃Al₃C₅ has few states at its Fermi level, which its faces, strain or doping can therefore move, and it's calculated without spin–orbit coupling."]}, "run_times": ["structure search with the learned potential PET-MAD and D3 (216 atoms): 293 s on 16 vCPUs (AMD EPYC).", "r²SCAN+rVV10 relaxation of a slab in our DFT code, 5 runs (84 to 216 atoms): 49 to 388 s each on 16 vCPUs (AMD EPYC).", "r²SCAN+rVV10 single point of a slab in our DFT code, 2 runs (216 atoms): 398 to 541 s each on 60 vCPUs (AMD EPYC).", "r²SCAN+rVV10 single point of a slab in our DFT code, 3 runs (84 to 132 atoms): 164 to 261 s each on 16 vCPUs (AMD EPYC, Intel Xeon)."]}